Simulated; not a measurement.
{"formula": "Ba3AlO4F", "space_group": "Pnma", "property": "band gap under pressure", "method": {"name": "r²SCAN, from cells of slightly less and more volume with the shape and atoms relaxed, at 0 K", "program": "dft", "known_error": "In our tests of r²SCAN on nine mostly stiff crystals without moments, the gap's dE/d ln V was on average 1.0 eV from the measured one and its dE/dP 7 meV per GPa, though a soft crystal's error per GPa can be many times that."}, "notes": ["The remaining notes are on the crystal's structure and ground state.", "The gap in r²SCAN is typically 20 to 30% too narrow, by our tests."], "values": {"gap_slope_with_pressure_meV_per_GPa": 40.4, "gap_slope_with_log_volume_eV": -3.21, "least_direct_gap_slope_with_log_volume_eV": -2.76, "hydrostatic_bulk_modulus_GPa": 79.7}, "structure": {"cell": {"a": 10.441, "b": 8.136, "c": 7.259}, "sites": [["Ba", "4c", 0.035, 0.25, 0.0993], ["Ba", "8d", 0.1673, 0.0249, 0.6001], ["Al", "4c", 0.3976, 0.25, 0.8104], ["O", "4c", 0.2324, 0.25, 0.8704], ["O", "4c", 0.4898, 0.25, 0.0153], ["O", "8d", 0.0717, 0.5655, 0.1936], ["F", "4c", 0.2716, 0.25, 0.3372]], "relaxed_in": "r²SCAN", "starting_structure": "a guess, made by putting other elements into another crystal's structure, and relaxing or resizing it with learned potentials"}, "ground_state": {"method": "r²SCAN", "program": "dft", "energy_above_hull_meV_per_atom": 0, "band_gap_eV": 4.78, "magnetic_order": "none"}, "notes_on_the_results": {"notes": ["With 2% less and more volume (steps of 0.02 in ln V), and the shape and atoms relaxed, the pressure changes by +1.68 and −1.51 GPa, which is a bulk modulus of 79.7 GPa. Each 1% of volume changes a by 0.36%, b by 0.18% and c by 0.46%.", "The r²SCAN gap changes by +63 meV when squeezed and by −65 meV when stretched, so dE/d ln V is −3.21 eV and dE/dP is 40.4 meV per GPa.", "The least direct gap changes by +54 meV when squeezed and by −57 meV when stretched, so its dE/d ln V is −2.76 eV and its dE/dP is 34.7 meV per GPa."]}, "run_times": {"this_property": ["r²SCAN relaxation in a fixed cell, 6 runs (36 atoms, 72 k-points): from 20 s (1 step) to 42 s (4 steps) on 16 vCPUs (AMD EPYC), summing to 3.2 min.", "r²SCAN single point with band energies, 3 runs (36 atoms, 24 k-points, bands at 43 k-points): 21 to 22 s each on 16 vCPUs (AMD EPYC), summing to 64 s.", "Together these used 69 vCPU-minutes."]}}